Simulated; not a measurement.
{"step": "Pt(CH3)3(Cp)* → Pt(cyclo[CCHCHCHCH])(CH3)3* + H*", "abbreviations": {"Cp": "cyclopentadienyl, C5H5"}, "face": "PtSi(011)", "about": "Part of a network of reactions for the thermal atomic layer deposition of PtSi on itself. The slab was cut from the crystal at rev-vdW-DF2's lattice (a = 5.657, b = 3.626, c = 5.967 Å), and is 8.2 Å thick, with its lowest 50% of atoms held and Si outermost. In rev-vdW-DF2 it had the lowest surface energy of 37 endings of 9 low-index faces that aren't polar, each in its smallest cell, at chemical potentials midway between those of the film's equilibria with its two neighbouring solids. In rev-vdW-DF2's tests of this slab with Cl, CO and an adatom, a finer k-mesh than the energies' moved an energy of adsorption by up to 0.02 eV (1.4%), and more held layers by 0.11 eV (9.7%), where the percentages are of those energies' mean size.", "method": "Plane-wave PAW DFT in our DFT code. rev-vdW-DF2 made the structures and vibrations, from starts that learned potentials proposed, and r²SCAN+rVV10, optB88-vdW and RPBE are single points on those structures. optB88-vdW is close kin to rev-vdW-DF2, so their agreement shows little, and RPBE has no dispersion, so it binds large fragments too weakly. A star marks what is adsorbed. Each fragment is alone in its cell on a clean face, where a film that grows is crowded and rough. Energies are electronic, with no zero-point energy unless they say so. The slab is Pt48Si48, with its lowest 48 atoms held, in a cell of 1.58 nm² by 27.5 Å, with a dipole correction. Its k-mesh is 2×2 shifted for structures and 2×2 shifted for energies, which are extrapolated from a Gaussian smearing of 0.2 eV. Each energy had a search for lower electronic states. rev-vdW-DF2's also tested for a magnet, and the other methods have spin only where it found one. Wavenumbers are with the slab held still, so by the reduced mass the stretch of a bond to one of its atoms is too low, by up to about half where that atom is much the lighter. Reactants and products are each at their lowest found, and apart, from runs that aren't among those timed here. For a metal complex that any cycle doses, a whole silane, H2, O2, O3 and N2O, that is only among the forms in which it lands from the gas. Free molecules and solids were relaxed in rev-vdW-DF2 too, in cells and meshes of their own, and each method has one cutoff for them and the slab. Atoms count as bonded within 1.22 times the sum of their covalent radii plus 0.1 Å, and hollows of different stacking aren't told apart.", "search": "The learned potential PET-MAD began 18 scans and 40 guesses with the bonds half made, and refined the lowest, which it also tried at 24 other places. Another learned potential climbed from 32 copies of the lowest tops. DFT tried 4 of the lowest paths, and a lower one may exist. Moves between sites and conformers are taken to be faster than the step. One calculator jumped between all these structures, which is the likely cause of any warning on its trajectory's energy.", "known_errors": ["Against 15 barriers of small molecules on Ru, Rh, Ir and NiAl, derived from measurements (three are those of functionals that match molecular beams, one of them RPBE), the mean absolute error was 0.41 eV (46% of the mean size) in rev-vdW-DF2, 0.50 (55%) in r²SCAN+rVV10, 0.35 (39%) in optB88-vdW and 0.16 (18%) in RPBE. On average rev-vdW-DF2 put the 7 from the gas 0.56 eV (77%) too low, the 5 splittings on the surface 0.29 eV (31%) too low and the 3 recombinations 0.28 eV (22%) too high. In rev-vdW-DF2, 29 differences between them of over 0.2 eV (0.87 on average) were 58% off, and 86% had the right sign. So rev-vdW-DF2 missed our pass mark (0.2 eV and 25%, with differences under 50% off and 85% right in sign). RPBE met it. Trends between faces are barely tested. No measured case had a halogen, a precursor or a large ligand, or was on Mo or a silicide.", "In all 26 whole reactions that were checked against tabulated enthalpies (of metal halides, carbonyls and RuO₄), all four methods put the way from the gaseous precursor to the film too far uphill, by a mean 1.6 to 1.9 eV a molecule (47% to 57% of the mean size). Their spread doesn't show this error, and how it's shared among the steps is unknown.", "A random 162 steps were searched again on PET-MAD alone, about three times as hard and from another seed. In rev-vdW-DF2 its top was over 0.1 eV lower (about 14% of a typical barrier) in 24, and that much higher in 11. Only 10 of the lower ones were converged saddles that lead to the products, and those were at most 0.5 eV lower.", "As a test of the program alone, VASP made r²SCAN+rVV10 single points on the same structures for 1099 steps of smaller fragments without spin. Its barriers differed from our DFT code's by a mean 0.004 eV (0.6% of their mean size), and by at most 0.03."], "outcome": "The top is a saddle that was converged on DFT's forces, with a negative curvature along its mode. DFT relaxations from its two sides gave the structures before and after it. Those could stop at 0.05 eV/Å, so either may be a shelf and no true minimum.", "top_above_the_reactants_eV": {"rev-vdW-DF2": 0.64, "r²SCAN+rVV10": 0.65, "optB88-vdW": 0.68, "RPBE": 0.96, "range": "0.32 eV, 44% of their mean size (0.04 eV without RPBE)"}, "top_above_the_free_molecule_eV": {"rev-vdW-DF2": -0.19, "r²SCAN+rVV10": -0.41, "optB88-vdW": -0.23, "RPBE": 1.08, "range": "1.49 eV, 312% of their mean size (0.22 eV without RPBE)", "signs": "differ, but only by RPBE's"}, "reaction_energy_eV": {"rev-vdW-DF2": -1.56, "r²SCAN+rVV10": -1.93, "optB88-vdW": -1.61, "RPBE": -0.95, "range": "0.98 eV, 65% of their mean size (0.37 eV without RPBE)", "signs": "agree"}, "rates": {"about": "By transition-state theory, at kT/h over the highest in free energy of the top and the two sides, with no tunnelling, diffusion or count of equivalent paths. Where two fragments meet, a constant is per site, and is to be multiplied by both coverages. The adsorbate's atoms vibrate harmonically on a rigid slab, with imaginary modes and those under 50 cm⁻¹ raised to that, which understates the entropy of what is loosely bound.", "°C": [200, 300, 400], "forward": {"rev-vdW-DF2_zero_point_change_to_the_top_eV": -0.17, "rev-vdW-DF2_prefactor_over_the_top_at_300_°C_per_s": "1.0e+12", "log10_rate_constant_per_s": {"rev-vdW-DF2": [6.9, 7.9, 8.5], "r²SCAN+rVV10": [6.9, 7.8, 8.5], "optB88-vdW": [6.5, 7.5, 8.2], "RPBE": [3.5, 5.1, 6.1], "range": [3.4, 2.8, 2.4], "range_without_RPBE": [0.4, 0.4, 0.3]}}, "backward": {"rev-vdW-DF2_zero_point_change_to_the_top_eV": -0.03, "rev-vdW-DF2_prefactor_over_the_top_at_300_°C_per_s": "4.8e+13", "log10_rate_constant_per_s": {"rev-vdW-DF2": [-9.5, -5.4, -2.5], "r²SCAN+rVV10": [-13.4, -8.7, -5.3], "optB88-vdW": [-10.5, -6.2, -3.2], "RPBE": [-6.4, -2.9, -0.4], "range": [7.0, 5.8, 4.9], "range_without_RPBE": [3.9, 3.3, 2.8]}}, "from_the_gas": {"about": "Of an ideal gas that is trapped at every collision, and then either leaves or takes this step, on 15 sites a nm².", "collisions_per_site_and_s_at_10_Pa": [4600.0, 4200.0, 3900.0], "log10_chance_per_collision": {"rev-vdW-DF2": [-2.7, -3.2, -3.4], "r²SCAN+rVV10": [-0.5, -1.2, -1.7], "optB88-vdW": [-2.3, -2.8, -3.1], "RPBE": [-16.2, -14.3, -12.9], "range": [15.7, 13.1, 11.2], "range_without_RPBE": [2.2, 2.0, 1.7]}}}, "in_rev-vdW-DF2": {"apart": {"Pt(CH3)3(Cp)*": "C to 1 Si", "Pt(cyclo[CCHCHCHCH])(CH3)3*": "Pt to 1 Si; C to 1 Si (×2)", "H*": "H to 1 Si"}, "along_the_path": {"before": {"eV_against_the_top_on_the_structures_mesh": -0.57, "parting_C14–H15_Å": 1.11, "bonded": "C to 1 Si"}, "top": {"eV_against_the_top_on_the_structures_mesh": 0.0, "parting_C14–H15_Å": 1.52, "bonded": "C to 1 Si; H to 1 Pt"}, "after": {"eV_against_the_top_on_the_structures_mesh": -0.8, "parting_C14–H15_Å": 3.24, "bonded": "C to 1 Si; H to 1 Pt"}}, "at_the_top": {"bonds_to_the_slab_Å": {"C14–Si(s)": [1.91], "H15–Pt(s)": [1.91]}, "own_bonds_Å": {"Pt1–C2": 2.07, "Pt1–C6": 2.07, "Pt1–C10": 2.06, "Pt1–C14": 2.44, "Pt1–C16": 2.35, "C14–C16": 1.46, "Pt1–C18": 2.34, "C16–C18": 1.41, "Pt1–C20": 2.36, "C18–C20": 1.45, "Pt1–C22": 2.38, "C14–C22": 1.47, "C20–C22": 1.4}, "bader_charge_e": -0.31, "bader_charges_e": {"Pt1": 0.49, "C2": -0.05, "C6": -0.1, "C10": -0.09, "C14": -0.71, "C16": -0.07, "C18": -0.08, "C20": -0.07, "C22": -0.08}, "work_function_eV": {"clean": 5.07, "with_it": 4.07}, "d_band_centre_of_the_bonded_atoms_when_clean_eV": -3.52, "largest_move_of_a_slab_atom_Å": 0.13, "wavenumbers_cm-1": "1095i 24 35 52 62 67 116 124 132 136 145 197 211 222 224 241 254 266 354 537 546 550 557 587 771 785 812 814 826 835 838 841 859 863 867 881 894 942 986 1034 1042 1108 1152 1208 1211 1249 1260 1344 1377 1391 1395 1403 1415 1417 1419 1428 2920 2925 2951 3011 3016 3033 3035 3044 3058 3115 3123 3136 3148", "structure_Å": "Pt1 0.00 0.00 3.31; C2 -0.74 -0.32 5.22; H3 -0.35 -1.28 5.58; H4 -1.84 -0.35 5.21; H5 -0.40 0.51 5.84; C6 -1.06 -1.71 2.84; H7 -0.42 -2.58 3.05; H8 -2.00 -1.79 3.41; H9 -1.30 -1.66 1.77; C10 -1.75 1.03 2.98; H11 -2.64 0.41 3.15; H12 -1.78 1.91 3.65; H13 -1.72 1.36 1.93; C14 1.78 0.41 1.69; H15 0.68 -0.17 0.82; C16 1.48 1.61 2.46; H17 1.12 2.54 2.02; C18 1.81 1.40 3.81; H19 1.74 2.14 4.61; C20 2.27 0.04 3.95; H21 2.59 -0.43 4.87; C22 2.23 -0.58 2.69; H23 2.53 -1.60 2.45; Si(s) 2.39 0.40 -0.12; Pt(s) 0.35 -0.87 -0.93"}}, "notes": ["Pt(CH3)3(Cp)* is taken as it lands from the gas, with no full bond from its Pt to the slab. A form with one may be much lower, and may be the one in which it lands on another face.", "In RPBE the reactant lies above the free molecule at this structure, so that method's rates here mean little."], "run_times": ["a search for a fragment's poses with the learned potential PET-MAD (119 atoms): 1,479 s on 16 vCPUs (Intel Xeon).", "a search for a step's saddles with the learned potential PET-MAD (119 atoms): 1,335 s on 16 vCPUs (AMD EPYC).", "rev-vdW-DF2 search for a saddle and its ends in our DFT code, with the learned potential PET-MAD choosing the steps, 2 runs (119 atoms): 1,261 to 2,652 s each on 16 vCPUs (AMD EPYC, Intel Xeon).", "rev-vdW-DF2 relaxation of a slab in our DFT code (96 atoms): 43 s on 16 vCPUs (AMD EPYC).", "rev-vdW-DF2 single point on a slab in our DFT code, with a search for lower electronic states, 3 runs (96 to 119 atoms): 36 to 480 s each on 16 vCPUs (AMD EPYC, Intel Xeon).", "r²SCAN+rVV10 single point on a slab in our DFT code, with a search for lower electronic states, 2 runs (96 to 119 atoms): 139 to 173 s each on 16 vCPUs (AMD EPYC).", "optB88-vdW single point on a slab in our DFT code, with a search for lower electronic states, 2 runs (96 to 119 atoms): 39 to 80 s each on 16 vCPUs (AMD EPYC).", "RPBE single point on a slab in our DFT code, with a search for lower electronic states, 2 runs (96 to 119 atoms): 25 to 34 s each on 16 vCPUs (AMD EPYC).", "searches for saddles and their ends with a learned potential, and not DFT (119 atoms): 9 s on one shared H100.", "rev-vdW-DF2 force constants of an adsorbate by finite differences in our DFT code, 4 runs (119 atoms): 893 to 1,075 s each on 16 vCPUs (AMD EPYC, Intel Xeon)."]}